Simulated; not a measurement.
{"formula": "KBeAcF6", "space_group": "P2_1/m", "property": "spin–orbit splittings at the band edges", "method": {"name": "r²SCAN with spin–orbit coupling", "program": "dft", "known_error": "In our tests on 11 semiconductors with no atom heavier than tellurium, r²SCAN's split-off energies were typically 5% under the measured ones (in Carrier and Wei, arXiv:cond-mat/0403409), while its gaps are usually too narrow, and its spin splittings have had only one test against measurement (Sakano et al., arXiv:1205.3005)."}, "notes": ["The bands, and so the gap, were made self-consistent with spin–orbit coupling, with no atom moved.", "The crystal has an inversion, which with time reversal keeps every level twofold, so no band's spins are split.", "The remaining notes are on the crystal's structure and ground state.", "The gap of a halide in r²SCAN is typically 25 to 35% too narrow, by our tests."], "values": {"r²SCAN_gap_without_the_coupling_eV": 7.86, "r²SCAN_gap_with_the_coupling_eV": 7.77, "valence_top_at": "Γ", "conduction_bottom_at": "Γ", "valence_spin_splitting_meV": 0, "valence_spin_splitting_coefficient_α_eV_Å": 0, "conduction_spin_splitting_meV": 0, "conduction_spin_splitting_coefficient_α_eV_Å": 0}, "structure": {"cell": {"a": 6.092, "b": 6.482, "c": 7.493, "beta": 111.21}, "sites": [["K", "2e", 0.0692, 0.25, 0.208], ["Be", "2e", 0.7421, 0.25, 0.5], ["Ac", "2e", 0.3865, 0.25, 0.8121], ["F", "2e", 0.4961, 0.25, 0.5161], ["F", "2e", 0.9352, 0.25, 0.7032], ["F", "4f", 0.2281, 0.5613, 0.6156], ["F", "4f", 0.2893, 0.4983, 0.0313]], "relaxed_in": "r²SCAN", "starting_structure": "a guess, made by putting other elements into another crystal's structure, and relaxing or resizing it with learned potentials"}, "ground_state": {"method": "r²SCAN", "program": "dft", "energy_above_hull_meV_per_atom": 35, "magnetic_order": "none"}, "notes_on_the_results": {"notes": ["Without the coupling, neither edge is a threefold level that lies clear of the other bands, so no split-off energy is given."]}, "run_times": {"this_property": ["r²SCAN+SOC single point with band energies (18 atoms, 36 k-points, with a search for the band edges over many further k-points): 9.1 min on 16 vCPUs (Intel Xeon)."]}}